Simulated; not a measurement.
{"formula": "K4Au2BiAs", "space_group": "Amm2", "property": "refractive index and optical absorption", "method": {"name": "r²SCAN+rVV10 by independent particles, moved to HSE06's gap, without excitons, local fields, phonons or spin–orbit coupling", "program": "dft", "known_error": "In our tests on 54 crystals with direct gaps over 1.2 eV, it missed the refractive index measured below the gap by 3% on average, while Abbe numbers were about a quarter too high, and absorption near the edge was often only half the measured."}, "notes": ["If p, d or f levels of Au and Bi form a band edge, spin–orbit coupling mixes them, which can brighten a weak or forbidden transition, though not one that parity forbids, and can shrink the spread between polarisations.", "The onsets share the error of HSE06's gap. In our tests on 56 compounds of Tl, Pb or Bi, HSE06 without spin–orbit coupling missed the measured gap by 0.5 eV on average, and was usually too wide.", "The remaining notes are on the crystal's structure and ground state.", "Without spin–orbit coupling, the gap in r²SCAN+rVV10 of a compound of Pb, Bi or Po can be far wider than the real one, as it is in PbTe and Bi₂Te₃.", "With spin–orbit coupling a gap in r²SCAN+rVV10 is usually too narrow, so it needn't be nearer the real one than the gap without."], "caution": "Some of these results are doubtful; see the notes after them.", "values": {"refractive_index_at_long_wavelengths": 2.78, "electronic_permittivity": 7.71, "refractive_index_at_589_nm": 3.66, "refractive_index_at_589_nm_by_polarisation": {"along a": 3.85, "along b": 2.83, "along c": 4.17}, "birefringence_at_long_wavelengths": 0.62, "birefringence_at_589_nm": 1.341, "abbe_number": null, "onset_of_direct_absorption_at_1_per_μm_eV": 1.91, "onset_above_band_gap_eV": 0.39, "onset_of_direct_absorption_at_10_per_μm_eV": 2.32, "direct_absorption_at_589_nm_per_μm": 2.6, "efficiency_of_an_ideal_solar_cell_0.5_μm_thick_by_direct_absorption_percent": 21.1}, "structure": {"cell": {"a": 6.43, "b": 10.211, "c": 7.705}, "sites": [["K", "4d", 0, 0.1646, 0], ["K", "4e", 0.5, 0.178, 0.3267], ["Au", "4c", 0.2677, 0, 0.6855], ["Bi", "2a", 0, 0, 0.4093], ["As", "2b", 0.5, 0, 0.9461]], "relaxed_in": "r²SCAN+rVV10", "starting_structure": "a calculated one from the Open Quantum Materials Database"}, "ground_state": {"method": "r²SCAN+rVV10", "program": "dft", "energy_above_hull_meV_per_atom": 8, "magnetic_order": "none"}, "notes_on_the_results": {"notes": ["Every transition is moved up by 0.31 eV, which makes the least direct gap 1.59 eV, as in HSE06. The band gap in HSE06 is 1.52 eV, and without phonons nothing is absorbed between the two.", "The transition across r²SCAN+rVV10's least direct gap, at Γ, is weak: its Kane energy 2|p|²/m is 0.37 eV, as a mean over polarisations (0.00 along a, 1.1 along b and 0.00 along c). The first transition at that point whose mean Kane energy is 1 eV or more lies 0.54 eV higher.", "Direct absorption that is under 1 per μm, but can still matter in a thick piece, begins at the least direct gap of 1.59 eV.", "Some polarisation reaches 1 per μm at 1.64 eV, and at 2.13 eV all of them do, a spread of 0.49 eV. By axis, it is first reached at 2.13 eV along a, 1.64 eV along b and 2.02 eV along c.", "Up to 9 eV, the mean ε₂, smoothed by 0.1 eV, has a peak of 18 at 3.0 eV.", "Light of 589 nm lies above the direct gap, so the index there is the real part of a complex one, which we haven't tested and which can change fast with the wavelength. The mean index rises by 0.6125 from 656 to 486 nm, for an Abbe number of 4.4, which doesn't count, since the crystal absorbs at or near those wavelengths.", "Sunlight (AM1.5G) offers 28.3 mA/cm² above the band gap of 1.52 eV, of which a film 500 nm thick on a mirror, with no reflection at its front, absorbs 18.9 by direct transitions. With only the radiative loss of a perfect absorber with that gap, a film's efficiency would be 21.1%.", "Spin–orbit coupling, which is left out, narrows the least direct gap by 0.19 eV, and may move the onsets by as much. The absorption at 589 nm could then be much stronger."]}, "run_times": {"this_property": ["HSE06 single point with band energies (8 atoms, 105 k-points, bands at 6 k-points): 36 s on 16 vCPUs (Intel Xeon).", "r²SCAN+rVV10 single point with independent-particle optics (8 atoms, 72 k-points, 36-point k-mesh for the optics, 97 bands, k·p interpolation between the k-points): 41 s on 4 vCPUs (AMD EPYC).", "r²SCAN+rVV10 single point with independent-particle optics (8 atoms, 72 k-points, 1 k-point for the optics, 14 empty bands): 27 s on 4 vCPUs (AMD EPYC).", "Together these used 14 vCPU-minutes."]}}